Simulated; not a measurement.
{"material": "amorphous Ga₁O₁.₀₉N₀.₂₇ on GaN", "family": "amorphous insulators on GaN and silicon carbide", "design": {"channel": "GaN", "host": "Ga", "guest": null, "share": 0.3, "nitrogen": 0.2}, "what": "one periodic stack of amorphous Ga₁O₁.₀₉N₀.₂₇ and GaN(0001), with two interfaces", "formula": "Ga177H18N137O69", "method": "Quenched from the melt with the learned potential PET-MAD, and partly relaxed in r²SCAN with the channel's inner planes held. The barriers use this stack's line-up, HSE06 edges for the channel, and dielectric-dependent PBE0 edges for the vibrating glass. The channel is two mirrored halves, whose backs are capped with hydrogen and face each other across a gap.", "check_against_measurements": {"summary": "Barriers for holes were compared with 18 photoemission values from three groups, mostly of simple oxides on GaN. A change of insulator within one group's values was 0.63 eV off, against 1.03 eV for predicting no change, but among the metal oxides alone it was hardly better than predicting no change. Barriers for electrons failed the same check (1.6 eV off, no better than no change), and oxynitrides, the interface's own dipole and the other properties are unchecked.", "properties": {"barrier for holes": {"bar": "missed, with an error in a change of 0.63 eV, where 0.5 was allowed and predicting no change gives 1.03", "least_change_taken_as_resolved": "0.65 eV"}}, "failed": {"barrier for electrons": "an error in a change of 1.63 eV, against a bar of 0.50 and 1.60 for predicting no change"}}, "known_limit": "Against 12 measured cases on GaN and SiC, ten of this method's conduction edges were within about 0.8 eV, as often high as low. MgO's was about 3 eV too low, and that of an oxide of Al and Ti 1.5 eV too high. So a change in the barrier for electrons between insulators was no better than predicting none.", "caveats": ["By our own rule, a cell is partly crystallised if its cations' strongest Bragg peak is over half a perfect crystal's. Glassy ones have 0.15 to 0.4 of it, and some lie between.", "The hybrid's gaps of these glasses can miss those of real films by about 2 eV either way. Silica's is 9.9 eV against a measured 8.9 (Afanas'ev and Stesmans, 2000), and MgO's barriers on GaN are 2.3 eV for holes and 0.1 for electrons, against a measured 1.2 and 2.8 (Supardan and colleagues, 2019)."], "against_photoemission": "This very pair wasn't compared. In the check's Ga₂O₃ on GaN, the insulator's conduction edge over the channel's valence edge is 0.38 eV below one group's measured value, and the barrier for holes is within 0.1 eV of one group's measured value. Nitrogen moves the valence edge, and this design may miss by another amount.", "quench_ps": 13.8, "partly_crystallised": false, "strongest_bragg_peak_of_the_cations": 0.164, "barriers_ev": {"electrons": -0.095, "holes": 0.573}, "r2scan_gap_at_one_k_point_ev": 1.794, "largest_force_left_ev_angstrom": 0.056, "structure_from_learned_potential": {"lattice_angstrom": [[9.567, 5.524, 0.0], [-9.567, 5.524, 0.0], [0.0, 0.0, 48.308]], "sites_fractional": [["Ga", 0.0003, 0.5001, 0.5778], ["Ga", 0.1656, 0.8314, 0.5796], ["Ga", 0.9932, 0.9973, 0.5799], ["Ga", 0.1632, 0.3314, 0.5807], ["Ga", 0.3351, 0.665, 0.5799], ["Ga", 0.3316, 0.1688, 0.5833], ["Ga", 0.4979, 0.498, 0.5806], ["Ga", 0.6622, 0.8344, 0.5826], ["Ga", 0.4968, 0.002, 0.5806], ["Ga", 0.6642, 0.3336, 0.5824], ["Ga", 0.8328, 0.6639, 0.5805], ["Ga", 0.8323, 0.1666, 0.5786], ["N", 0.1692, 0.6663, 0.5665], ["N", 0.3297, 0.0026, 0.5682], ["N", 0.1645, 0.164, 0.5681], ["N", 0.3318, 0.4968, 0.5674], ["N", 0.4971, 0.8345, 0.5675], ["N", 0.4983, 0.3319, 0.568], ["N", 0.6656, 0.6671, 0.5685], ["N", 0.8268, 0.9974, 0.5666], ["N", 0.6648, 0.1683, 0.5674], ["N", 0.831, 0.4978, 0.5669], ["N", 0.998, 0.832, 0.5676], ["N", 0.0006, 0.3331, 0.5661], ["Ga", 0.1676, 0.6668, 0.5265], ["Ga", 0.3332, 0.0012, 0.5275], ["Ga", 0.1671, 0.1663, 0.5276], ["Ga", 0.3331, 0.4993, 0.527], ["Ga", 0.5003, 0.8339, 0.5273], ["Ga", 0.4999, 0.3328, 0.5276], ["Ga", 0.6665, 0.6671, 0.5277], ["Ga", 0.832, 0.9991, 0.5268], ["Ga", 0.6664, 0.1674, 0.5272], ["Ga", 0.8322, 0.4992, 0.5268], ["Ga", 0.9996, 0.8331, 0.527], ["Ga", 0.0005, 0.3331, 0.5263], ["N", 0.0, 0.5, 0.5138], ["N", 0.1667, 0.8333, 0.5138], ["N", 0.0, 0.0, 0.5138], ["N", 0.1667, 0.3333, 0.5138], ["N", 0.3333, 0.6667, 0.5138], ["N", 0.3333, 0.1667, 0.5138], ["N", 0.5, 0.5, 0.5138], ["N", 0.6667, 0.8333, 0.5138], ["N", 0.5, 0.0, 0.5138], ["N", 0.6667, 0.3333, 0.5138], ["N", 0.8333, 0.6667, 0.5138], ["N", 0.8333, 0.1667, 0.5138], ["Ga", 0.0, 0.5, 0.4733], ["Ga", 0.1667, 0.8333, 0.4733], ["Ga", 0.0, 0.0, 0.4733], ["Ga", 0.1667, 0.3333, 0.4733], ["Ga", 0.3333, 0.6667, 0.4733], ["Ga", 0.3333, 0.1667, 0.4733], ["Ga", 0.5, 0.5, 0.4733], ["Ga", 0.6667, 0.8333, 0.4733], ["Ga", 0.5, 0.0, 0.4733], ["Ga", 0.6667, 0.3333, 0.4733], ["Ga", 0.8333, 0.6667, 0.4733], ["Ga", 0.8333, 0.1667, 0.4733], ["N", 0.1667, 0.6667, 0.46], ["N", 0.3333, 1.0, 0.46], ["N", 0.1667, 0.1667, 0.46], ["N", 0.3333, 0.5, 0.46], ["N", 0.5, 0.8333, 0.46], ["N", 0.5, 0.3333, 0.46], ["N", 0.6667, 0.6667, 0.46], ["N", 0.8333, 1.0, 0.46], ["N", 0.6667, 0.1667, 0.46], ["N", 0.8333, 0.5, 0.46], ["N", 0.0, 0.8333, 0.46], ["N", 1.0, 0.3333, 0.46], ["Ga", 0.1667, 0.6667, 0.4195], ["Ga", 0.3333, 1.0, 0.4195], ["Ga", 0.1667, 0.1667, 0.4195], ["Ga", 0.3333, 0.5, 0.4195], ["Ga", 0.5, 0.8333, 0.4195], ["Ga", 0.5, 0.3333, 0.4195], ["Ga", 0.6667, 0.6667, 0.4195], ["Ga", 0.8333, 1.0, 0.4195], ["Ga", 0.6667, 0.1667, 0.4195], ["Ga", 0.8333, 0.5, 0.4195], ["Ga", 0.0, 0.8333, 0.4195], ["Ga", 1.0, 0.3333, 0.4195], ["N", 0.0, 0.5, 0.4063], ["N", 0.1667, 0.8333, 0.4063], ["N", 0.0, 0.0, 0.4063], ["N", 0.1667, 0.3333, 0.4063], ["N", 0.3333, 0.6667, 0.4063], ["N", 0.3333, 0.1667, 0.4063], ["N", 0.5, 0.5, 0.4063], ["N", 0.6667, 0.8333, 0.4063], ["N", 0.5, 0.0, 0.4063], ["N", 0.6667, 0.3333, 0.4063], ["N", 0.8333, 0.6667, 0.4063], ["N", 0.8333, 0.1667, 0.4063], ["Ga", 0.0, 0.5, 0.3658], ["Ga", 0.1667, 0.8333, 0.3658], ["Ga", 0.0, 0.0, 0.3658], ["Ga", 0.1667, 0.3333, 0.3658], ["Ga", 0.3333, 0.6667, 0.3658], ["Ga", 0.3333, 0.1667, 0.3658], ["Ga", 0.5, 0.5, 0.3658], ["Ga", 0.6667, 0.8333, 0.3658], ["Ga", 0.5, 0.0, 0.3658], ["Ga", 0.6667, 0.3333, 0.3658], ["Ga", 0.8333, 0.6667, 0.3658], ["Ga", 0.8333, 0.1667, 0.3658], ["N", 0.1667, 0.6667, 0.3525], ["N", 0.3333, 1.0, 0.3525], ["N", 0.1667, 0.1667, 0.3525], ["N", 0.3333, 0.5, 0.3525], ["N", 0.5, 0.8333, 0.3525], ["N", 0.5, 0.3333, 0.3525], ["N", 0.6667, 0.6667, 0.3525], ["N", 0.8333, 1.0, 0.3525], ["N", 0.6667, 0.1667, 0.3525], ["N", 0.8333, 0.5, 0.3525], ["N", 0.0, 0.8333, 0.3525], ["N", 1.0, 0.3333, 0.3525], ["H", 0.3333, 1.0, 0.3314], ["H", 0.1667, 0.1667, 0.3314], ["H", 0.3333, 0.5, 0.3314], ["H", 0.5, 0.8333, 0.3314], ["H", 0.6667, 0.6667, 0.3314], ["H", 0.6667, 0.1667, 0.3314], ["H", 0.8333, 0.5, 0.3314], ["H", 0.0, 0.8333, 0.3314], ["H", 1.0, 0.3333, 0.3314], ["Ga", 0.0035, 0.5006, 0.9999], ["Ga", 0.1692, 0.8342, 0.0002], ["Ga", 0.0037, 0.0003, 0.0021], ["Ga", 0.1681, 0.3353, 0.9984], ["Ga", 0.3373, 0.6715, 0.9995], ["Ga", 0.3353, 0.1628, 0.9986], ["Ga", 0.5043, 0.5004, 0.0007], ["Ga", 0.6715, 0.8327, 0.0019], ["Ga", 0.5042, 0.0, 0.0024], ["Ga", 0.668, 0.3282, 0.0007], ["Ga", 0.8347, 0.6599, 0.9998], ["Ga", 0.8334, 0.1647, 0.0004], ["N", 0.1682, 0.6668, 0.013], ["N", 0.3346, 0.9988, 0.0135], ["N", 0.1705, 0.1695, 0.0132], ["N", 0.3368, 0.5032, 0.0125], ["N", 0.5044, 0.8313, 0.0142], ["N", 0.5013, 0.3311, 0.0127], ["N", 0.6704, 0.665, 0.0134], ["N", 0.8363, 0.0001, 0.014], ["N", 0.6709, 0.1666, 0.015], ["N", 0.8361, 0.4959, 0.0135], ["N", 0.9998, 0.8293, 0.0132], ["N", 0.0018, 0.3334, 0.0122], ["Ga", 0.1669, 0.6667, 0.0536], ["Ga", 0.3332, 0.0003, 0.0538], ["Ga", 0.168, 0.168, 0.0535], ["Ga", 0.3336, 0.5005, 0.0532], ["Ga", 0.5002, 0.8326, 0.0542], ["Ga", 0.4999, 0.3325, 0.0535], ["Ga", 0.6672, 0.6661, 0.054], ["Ga", 0.8338, 0.0005, 0.0542], ["Ga", 0.6676, 0.1671, 0.0545], ["Ga", 0.8338, 0.4993, 0.0538], ["Ga", 0.9998, 0.8323, 0.0538], ["Ga", 0.0006, 0.3334, 0.0532], ["N", 0.0, 0.5, 0.067], ["N", 0.1667, 0.8333, 0.067], ["N", 0.0, 0.0, 0.067], ["N", 0.1667, 0.3333, 0.067], ["N", 0.3333, 0.6667, 0.067], ["N", 0.3333, 0.1667, 0.067], ["N", 0.5, 0.5, 0.067], ["N", 0.6667, 0.8333, 0.067], ["N", 0.5, 0.0, 0.067], ["N", 0.6667, 0.3333, 0.067], ["N", 0.8333, 0.6667, 0.067], ["N", 0.8333, 0.1667, 0.067], ["Ga", 0.0, 0.5, 0.1075], ["Ga", 0.1667, 0.8333, 0.1075], ["Ga", 0.0, 0.0, 0.1075], ["Ga", 0.1667, 0.3333, 0.1075], ["Ga", 0.3333, 0.6667, 0.1075], ["Ga", 0.3333, 0.1667, 0.1075], ["Ga", 0.5, 0.5, 0.1075], ["Ga", 0.6667, 0.8333, 0.1075], ["Ga", 0.5, 0.0, 0.1075], ["Ga", 0.6667, 0.3333, 0.1075], ["Ga", 0.8333, 0.6667, 0.1075], ["Ga", 0.8333, 0.1667, 0.1075], ["N", 0.1667, 0.6667, 0.1208], ["N", 0.3333, 1.0, 0.1208], ["N", 0.1667, 0.1667, 0.1208], ["N", 0.3333, 0.5, 0.1208], ["N", 0.5, 0.8333, 0.1208], ["N", 0.5, 0.3333, 0.1208], ["N", 0.6667, 0.6667, 0.1208], ["N", 0.8333, 1.0, 0.1208], ["N", 0.6667, 0.1667, 0.1208], ["N", 0.8333, 0.5, 0.1208], ["N", 0.0, 0.8333, 0.1208], ["N", 1.0, 0.3333, 0.1208], ["Ga", 0.1667, 0.6667, 0.1613], ["Ga", 0.3333, 1.0, 0.1613], ["Ga", 0.1667, 0.1667, 0.1613], ["Ga", 0.3333, 0.5, 0.1613], ["Ga", 0.5, 0.8333, 0.1613], ["Ga", 0.5, 0.3333, 0.1613], ["Ga", 0.6667, 0.6667, 0.1613], ["Ga", 0.8333, 1.0, 0.1613], ["Ga", 0.6667, 0.1667, 0.1613], ["Ga", 0.8333, 0.5, 0.1613], ["Ga", 0.0, 0.8333, 0.1613], ["Ga", 1.0, 0.3333, 0.1613], ["N", 0.0, 0.5, 0.1745], ["N", 0.1667, 0.8333, 0.1745], ["N", 0.0, 0.0, 0.1745], ["N", 0.1667, 0.3333, 0.1745], ["N", 0.3333, 0.6667, 0.1745], ["N", 0.3333, 0.1667, 0.1745], ["N", 0.5, 0.5, 0.1745], ["N", 0.6667, 0.8333, 0.1745], ["N", 0.5, 0.0, 0.1745], ["N", 0.6667, 0.3333, 0.1745], ["N", 0.8333, 0.6667, 0.1745], ["N", 0.8333, 0.1667, 0.1745], ["Ga", 0.0, 0.5, 0.2151], ["Ga", 0.1667, 0.8333, 0.2151], ["Ga", 0.0, 0.0, 0.2151], ["Ga", 0.1667, 0.3333, 0.2151], ["Ga", 0.3333, 0.6667, 0.2151], ["Ga", 0.3333, 0.1667, 0.2151], ["Ga", 0.5, 0.5, 0.2151], ["Ga", 0.6667, 0.8333, 0.2151], ["Ga", 0.5, 0.0, 0.2151], ["Ga", 0.6667, 0.3333, 0.2151], ["Ga", 0.8333, 0.6667, 0.2151], ["Ga", 0.8333, 0.1667, 0.2151], ["N", 0.1667, 0.6667, 0.2283], ["N", 0.3333, 1.0, 0.2283], ["N", 0.1667, 0.1667, 0.2283], ["N", 0.3333, 0.5, 0.2283], ["N", 0.5, 0.8333, 0.2283], ["N", 0.5, 0.3333, 0.2283], ["N", 0.6667, 0.6667, 0.2283], ["N", 0.8333, 1.0, 0.2283], ["N", 0.6667, 0.1667, 0.2283], ["N", 0.8333, 0.5, 0.2283], ["N", 0.0, 0.8333, 0.2283], ["N", 1.0, 0.3333, 0.2283], ["H", 0.3333, 1.0, 0.2494], ["H", 0.1667, 0.1667, 0.2494], ["H", 0.3333, 0.5, 0.2494], ["H", 0.5, 0.8333, 0.2494], ["H", 0.6667, 0.6667, 0.2494], ["H", 0.6667, 0.1667, 0.2494], ["H", 0.8333, 0.5, 0.2494], ["H", 0.0, 0.8333, 0.2494], ["H", 1.0, 0.3333, 0.2494], ["O", 0.5791, 0.3138, 0.7385], ["Ga", 0.3928, 0.3825, 0.8626], ["O", 0.2512, 0.2029, 0.8797], ["O", 0.6915, 0.3109, 0.9631], ["Ga", 0.0546, 0.1163, 0.8936], ["O", 0.6885, 0.829, 0.9624], ["Ga", 0.7317, 0.2872, 0.7465], ["N", 0.6692, 0.6609, 0.6602], ["N", 0.744, 0.1499, 0.7673], ["Ga", 0.9874, 0.1495, 0.6363], ["Ga", 0.3315, 0.804, 0.7568], ["Ga", 0.0817, 0.1979, 0.7], ["O", 0.8274, 0.0323, 0.6603], ["O", 0.0377, 0.482, 0.7175], ["O", 0.9077, 0.3404, 0.6656], ["N", 0.6703, 0.339, 0.6226], ["Ga", 0.4007, 0.4929, 0.7014], ["O", 0.86, 0.8227, 0.8147], ["O", 0.9975, 0.9894, 0.9635], ["Ga", 0.675, 0.1383, 0.8407], ["N", 0.7598, 0.6658, 0.9113], ["Ga", 0.514, 0.851, 0.9441], ["O", 0.1609, 0.8417, 0.9612], ["Ga", 0.4838, 0.8127, 0.7025], ["O", 0.5241, 0.3154, 0.6679], ["Ga", 0.3899, 0.2891, 0.7957], ["Ga", 0.9975, 0.7319, 0.64], ["Ga", 0.1491, 0.0108, 0.6688], ["O", 0.0094, 0.1819, 0.7657], ["Ga", 0.7553, 0.446, 0.8017], ["N", 0.5128, 0.0163, 0.8222], ["O", 0.5373, 0.0088, 0.966], ["Ga", 0.608, 0.9992, 0.791], ["Ga", 0.7852, 0.1621, 0.683], ["O", 0.9058, 0.1579, 0.7104], ["Ga", 0.555, 0.4571, 0.7531], ["O", 0.581, 0.4929, 0.8594], ["O", 0.507, 0.4936, 0.9611], ["O", 0.0053, 0.058, 0.8556], ["O", 0.2842, 0.8737, 0.7868], ["O", 0.6483, 0.6432, 0.7654], ["Ga", 0.3386, 0.3286, 0.9524], ["Ga", 0.4904, 0.1579, 0.6432], ["N", 0.1662, 0.9365, 0.8281], ["O", 0.9688, 0.8565, 0.6596], ["O", 0.0048, 0.4984, 0.6165], ["O", 0.1329, 0.8998, 0.7015], ["O", 0.8332, 0.6483, 0.6193], ["Ga", 0.9092, 0.214, 0.7921], ["N", 0.9459, 0.6011, 0.8119], ["O", 0.2188, 0.3603, 0.7198], ["Ga", 0.6272, 0.3496, 0.6996], ["Ga", 0.7419, 0.6545, 0.6945], ["Ga", 0.3226, 0.8914, 0.8287], ["O", 0.6494, 0.9099, 0.721], ["Ga", 0.1339, 0.6389, 0.8823], ["Ga", 0.8283, 0.4726, 0.9448], ["O", 0.1526, 0.3083, 0.6189], ["Ga", 0.3721, 0.6011, 0.9022], ["Ga", 0.5951, 0.7662, 0.7484], ["Ga", 0.0159, 0.8867, 0.7283], ["O", 0.5795, 0.395, 0.7914], ["Ga", 0.1642, 0.9442, 0.7876], ["N", 0.6387, 0.8274, 0.6217], ["Ga", 0.7023, 0.6613, 0.8744], ["O", 0.1759, 0.6258, 0.7612], ["O", 0.7813, 0.0512, 0.8146], ["N", 0.3261, 0.1595, 0.9588], ["O", 0.0347, 0.3653, 0.8107], ["Ga", 0.1872, 0.098, 0.8463], ["O", 0.0397, 0.2776, 0.9042], ["O", 0.4985, 0.8311, 0.7715], ["O", 0.3123, 0.0007, 0.6631], ["O", 0.4932, 0.0149, 0.6185], ["O", 0.0902, 0.971, 0.9104], ["O", 0.2508, 0.1277, 0.778], ["O", 0.329, 0.4966, 0.8728], ["Ga", 0.8033, 0.8545, 0.6432], ["O", 0.6168, 0.0961, 0.6641], ["O", 0.1027, 0.085, 0.727], ["O", 0.9021, 0.7367, 0.8657], ["O", 0.8717, 0.9985, 0.9101], ["O", 0.8311, 0.7846, 0.7204], ["O", 0.8546, 0.1914, 0.6167], ["O", 0.0145, 0.5213, 0.9597], ["Ga", 0.4946, 0.6525, 0.6423], ["O", 0.9588, 0.9892, 0.6172], ["Ga", 0.8213, 0.0611, 0.7424], ["O", 0.7755, 0.9093, 0.7653], ["O", 0.9887, 0.4717, 0.868], ["O", 0.7664, 0.3212, 0.8255], ["Ga", 0.8327, 0.9472, 0.8375], ["O", 0.3479, 0.852, 0.718], ["O", 0.3499, 0.1937, 0.6223], ["O", 0.0626, 0.7054, 0.9107], ["N", 0.7814, 0.1415, 0.8692], ["N", 0.1024, 0.6688, 0.6659], ["O", 0.8005, 0.6116, 0.9625], ["O", 0.364, 0.3818, 0.7656], ["Ga", 0.1619, 0.0024, 0.9461], ["Ga", 0.6563, 0.6521, 0.9419], ["Ga", 0.3007, 0.3189, 0.641], ["O", 0.8394, 0.4591, 0.7658], ["O", 0.4668, 0.7956, 0.6652], ["Ga", 0.6493, 0.4933, 0.639], ["O", 0.8335, 0.1451, 0.9618], ["O", 0.7015, 0.8363, 0.8645], ["O", 0.3403, 0.7266, 0.9626], ["O", 0.3238, 0.2693, 0.8303], ["Ga", 0.895, 0.3025, 0.888], ["N", 0.6051, 0.991, 0.9179], ["Ga", 0.2423, 0.8384, 0.6856], ["Ga", 0.1119, 0.4082, 0.9325], ["O", 0.5661, 0.5027, 0.713], ["O", 0.1524, 0.7915, 0.617], ["N", 0.1401, 0.1763, 0.665], ["Ga", 0.6793, 0.153, 0.942], ["Ga", 0.9502, 0.782, 0.9038], ["Ga", 0.1752, 0.6396, 0.6324], ["N", 0.0103, 0.8071, 0.7651], ["Ga", 0.9653, 0.5055, 0.6864], ["Ga", 0.84, 0.3411, 0.6306], ["Ga", 0.9833, 0.7674, 0.8319], ["Ga", 0.8484, 0.997, 0.9473], ["Ga", 0.7113, 0.9763, 0.8902], ["O", 0.5204, 0.6972, 0.9235], ["O", 0.7281, 0.257, 0.7089], ["O", 0.8023, 0.5205, 0.6905], ["Ga", 0.8308, 0.7869, 0.7763], ["O", 0.4897, 0.4901, 0.6197], ["O", 0.2378, 0.7456, 0.8536], ["N", 0.2058, 0.5874, 0.9143], ["Ga", 0.0117, 0.6258, 0.7726], ["N", 0.4084, 0.6398, 0.7239], ["O", 0.3601, 0.4815, 0.6645], ["O", 0.3289, 0.6433, 0.6188], ["Ga", 0.1691, 0.6941, 0.9425], ["Ga", 0.5922, 0.952, 0.6406], ["Ga", 0.9667, 0.4543, 0.8303], ["O", 0.8184, 0.3379, 0.9193], ["Ga", 0.2059, 0.5309, 0.7306], ["Ga", 0.1866, 0.2257, 0.7541], ["N", 0.1904, 0.3554, 0.9594]]}, "structure_after_r2scan": {"lattice_angstrom": [[9.567, 5.524, 0.0], [-9.567, 5.524, 0.0], [0.0, 0.0, 48.308]], "sites_fractional": [["Ga", 0.0005, 0.5002, 0.5782], ["Ga", 0.1656, 0.8318, 0.5796], ["Ga", 0.9933, 0.9983, 0.58], ["Ga", 0.164, 0.3321, 0.5808], ["Ga", 0.3345, 0.6653, 0.5801], ["Ga", 0.3316, 0.1696, 0.5832], ["Ga", 0.4985, 0.499, 0.5806], ["Ga", 0.6623, 0.8358, 0.583], ["Ga", 0.4963, 0.0025, 0.5804], ["Ga", 0.6642, 0.3342, 0.5827], ["Ga", 0.8334, 0.6644, 0.5804], ["Ga", 0.833, 0.1672, 0.579], ["N", 0.1689, 0.6665, 0.5666], ["N", 0.3294, 0.003, 0.5681], ["N", 0.1647, 0.1645, 0.5681], ["N", 0.3323, 0.4978, 0.5675], ["N", 0.497, 0.8348, 0.5677], ["N", 0.4986, 0.3327, 0.568], ["N", 0.6664, 0.6686, 0.5687], ["N", 0.8269, 0.9981, 0.5668], ["N", 0.6653, 0.1689, 0.5677], ["N", 0.8315, 0.4982, 0.567], ["N", 0.9981, 0.8328, 0.5677], ["N", 0.0013, 0.3336, 0.5663], ["Ga", 0.1675, 0.6667, 0.5266], ["Ga", 0.333, 0.0013, 0.5275], ["Ga", 0.1671, 0.1664, 0.5276], ["Ga", 0.3331, 0.4994, 0.5271], ["Ga", 0.5002, 0.8339, 0.5274], ["Ga", 0.4999, 0.3329, 0.5276], ["Ga", 0.6667, 0.6675, 0.5278], ["Ga", 0.8318, 0.9992, 0.5269], ["Ga", 0.6666, 0.1676, 0.5274], ["Ga", 0.8322, 0.4992, 0.527], ["Ga", 0.9996, 0.8333, 0.5271], ["Ga", 0.0006, 0.3332, 0.5265], ["N", 0.0, 0.5, 0.5138], ["N", 0.1667, 0.8333, 0.5138], ["N", 0.0, 0.0, 0.5138], ["N", 0.1667, 0.3333, 0.5138], ["N", 0.3333, 0.6667, 0.5138], ["N", 0.3333, 0.1667, 0.5138], ["N", 0.5, 0.5, 0.5138], ["N", 0.6667, 0.8333, 0.5138], ["N", 0.5, 0.0, 0.5138], ["N", 0.6667, 0.3333, 0.5138], ["N", 0.8333, 0.6667, 0.5138], ["N", 0.8333, 0.1667, 0.5138], ["Ga", 0.0, 0.5, 0.4733], ["Ga", 0.1667, 0.8333, 0.4733], ["Ga", 0.0, 0.0, 0.4733], ["Ga", 0.1667, 0.3333, 0.4733], ["Ga", 0.3333, 0.6667, 0.4733], ["Ga", 0.3333, 0.1667, 0.4733], ["Ga", 0.5, 0.5, 0.4733], ["Ga", 0.6667, 0.8333, 0.4733], ["Ga", 0.5, 0.0, 0.4733], ["Ga", 0.6667, 0.3333, 0.4733], ["Ga", 0.8333, 0.6667, 0.4733], ["Ga", 0.8333, 0.1667, 0.4733], ["N", 0.1667, 0.6667, 0.46], ["N", 0.3333, 1.0, 0.46], ["N", 0.1667, 0.1667, 0.46], ["N", 0.3333, 0.5, 0.46], ["N", 0.5, 0.8333, 0.46], ["N", 0.5, 0.3333, 0.46], ["N", 0.6667, 0.6667, 0.46], ["N", 0.8333, 1.0, 0.46], ["N", 0.6667, 0.1667, 0.46], ["N", 0.8333, 0.5, 0.46], ["N", 0.0, 0.8333, 0.46], ["N", 1.0, 0.3333, 0.46], ["Ga", 0.1667, 0.6667, 0.4195], ["Ga", 0.3333, 1.0, 0.4195], ["Ga", 0.1667, 0.1667, 0.4195], ["Ga", 0.3333, 0.5, 0.4195], ["Ga", 0.5, 0.8333, 0.4195], ["Ga", 0.5, 0.3333, 0.4195], ["Ga", 0.6667, 0.6667, 0.4195], ["Ga", 0.8333, 1.0, 0.4195], ["Ga", 0.6667, 0.1667, 0.4195], ["Ga", 0.8333, 0.5, 0.4195], ["Ga", 0.0, 0.8333, 0.4195], ["Ga", 1.0, 0.3333, 0.4195], ["N", 0.0, 0.5, 0.4063], ["N", 0.1667, 0.8333, 0.4063], ["N", 0.0, 0.0, 0.4063], ["N", 0.1667, 0.3333, 0.4063], ["N", 0.3333, 0.6667, 0.4063], ["N", 0.3333, 0.1667, 0.4063], ["N", 0.5, 0.5, 0.4063], ["N", 0.6667, 0.8333, 0.4063], ["N", 0.5, 0.0, 0.4063], ["N", 0.6667, 0.3333, 0.4063], ["N", 0.8333, 0.6667, 0.4063], ["N", 0.8333, 0.1667, 0.4063], ["Ga", 0.0, 0.5, 0.3658], ["Ga", 0.1667, 0.8333, 0.3658], ["Ga", 0.0, 0.0, 0.3658], ["Ga", 0.1667, 0.3333, 0.3658], ["Ga", 0.3333, 0.6667, 0.3658], ["Ga", 0.3333, 0.1667, 0.3658], ["Ga", 0.5, 0.5, 0.3658], ["Ga", 0.6667, 0.8333, 0.3658], ["Ga", 0.5, 0.0, 0.3658], ["Ga", 0.6667, 0.3333, 0.3658], ["Ga", 0.8333, 0.6667, 0.3658], ["Ga", 0.8333, 0.1667, 0.3658], ["N", 0.1667, 0.6667, 0.3525], ["N", 0.3333, 1.0, 0.3525], ["N", 0.1667, 0.1667, 0.3525], ["N", 0.3333, 0.5, 0.3525], ["N", 0.5, 0.8333, 0.3525], ["N", 0.5, 0.3333, 0.3525], ["N", 0.6667, 0.6667, 0.3525], ["N", 0.8333, 1.0, 0.3525], ["N", 0.6667, 0.1667, 0.3525], ["N", 0.8333, 0.5, 0.3525], ["N", 0.0, 0.8333, 0.3525], ["N", 1.0, 0.3333, 0.3525], ["H", 0.3333, 1.0, 0.3314], ["H", 0.1667, 0.1667, 0.3314], ["H", 0.3333, 0.5, 0.3314], ["H", 0.5, 0.8333, 0.3314], ["H", 0.6667, 0.6667, 0.3314], ["H", 0.6667, 0.1667, 0.3314], ["H", 0.8333, 0.5, 0.3314], ["H", 0.0, 0.8333, 0.3314], ["H", 1.0, 0.3333, 0.3314], ["Ga", 0.0026, 0.5013, 0.9999], ["Ga", 0.1684, 0.8358, 0.0001], ["Ga", 0.0022, 0.0012, 0.0019], ["Ga", 0.1668, 0.3361, 0.9981], ["Ga", 0.3358, 0.6727, 0.9992], ["Ga", 0.3344, 0.1645, 0.9983], ["Ga", 0.5034, 0.5016, 0.0004], ["Ga", 0.6703, 0.8335, 0.0018], ["Ga", 0.5029, 0.0011, 0.0024], ["Ga", 0.6667, 0.3287, 0.0007], ["Ga", 0.8341, 0.6611, 0.9995], ["Ga", 0.8323, 0.1658, 0.0004], ["N", 0.1672, 0.6681, 0.0129], ["N", 0.3337, 0.0004, 0.0135], ["N", 0.1691, 0.1702, 0.0132], ["N", 0.336, 0.5044, 0.0124], ["N", 0.5034, 0.8322, 0.0141], ["N", 0.5007, 0.3325, 0.0127], ["N", 0.67, 0.666, 0.0133], ["N", 0.8351, 0.0009, 0.0139], ["N", 0.6701, 0.1673, 0.015], ["N", 0.8354, 0.497, 0.0135], ["N", 0.999, 0.8306, 0.0131], ["N", 0.0009, 0.3343, 0.0123], ["Ga", 0.1668, 0.6669, 0.0536], ["Ga", 0.333, 0.0006, 0.0538], ["Ga", 0.1678, 0.1681, 0.0534], ["Ga", 0.3335, 0.5007, 0.0531], ["Ga", 0.5, 0.8326, 0.0541], ["Ga", 0.4997, 0.3326, 0.0534], ["Ga", 0.6671, 0.6662, 0.0538], ["Ga", 0.8336, 0.0005, 0.0542], ["Ga", 0.6676, 0.1672, 0.0545], ["Ga", 0.8338, 0.4995, 0.0537], ["Ga", 0.9996, 0.8325, 0.0537], ["Ga", 0.0006, 0.3335, 0.0533], ["N", 0.0, 0.5, 0.067], ["N", 0.1667, 0.8333, 0.067], ["N", 0.0, 0.0, 0.067], ["N", 0.1667, 0.3333, 0.067], ["N", 0.3333, 0.6667, 0.067], ["N", 0.3333, 0.1667, 0.067], ["N", 0.5, 0.5, 0.067], ["N", 0.6667, 0.8333, 0.067], ["N", 0.5, 0.0, 0.067], ["N", 0.6667, 0.3333, 0.067], ["N", 0.8333, 0.6667, 0.067], ["N", 0.8333, 0.1667, 0.067], ["Ga", 0.0, 0.5, 0.1075], ["Ga", 0.1667, 0.8333, 0.1075], ["Ga", 0.0, 0.0, 0.1075], ["Ga", 0.1667, 0.3333, 0.1075], ["Ga", 0.3333, 0.6667, 0.1075], ["Ga", 0.3333, 0.1667, 0.1075], ["Ga", 0.5, 0.5, 0.1075], ["Ga", 0.6667, 0.8333, 0.1075], ["Ga", 0.5, 0.0, 0.1075], ["Ga", 0.6667, 0.3333, 0.1075], ["Ga", 0.8333, 0.6667, 0.1075], ["Ga", 0.8333, 0.1667, 0.1075], ["N", 0.1667, 0.6667, 0.1208], ["N", 0.3333, 1.0, 0.1208], ["N", 0.1667, 0.1667, 0.1208], ["N", 0.3333, 0.5, 0.1208], ["N", 0.5, 0.8333, 0.1208], ["N", 0.5, 0.3333, 0.1208], ["N", 0.6667, 0.6667, 0.1208], ["N", 0.8333, 1.0, 0.1208], ["N", 0.6667, 0.1667, 0.1208], ["N", 0.8333, 0.5, 0.1208], ["N", 0.0, 0.8333, 0.1208], ["N", 1.0, 0.3333, 0.1208], ["Ga", 0.1667, 0.6667, 0.1613], ["Ga", 0.3333, 1.0, 0.1613], ["Ga", 0.1667, 0.1667, 0.1613], ["Ga", 0.3333, 0.5, 0.1613], ["Ga", 0.5, 0.8333, 0.1613], ["Ga", 0.5, 0.3333, 0.1613], ["Ga", 0.6667, 0.6667, 0.1613], ["Ga", 0.8333, 1.0, 0.1613], ["Ga", 0.6667, 0.1667, 0.1613], ["Ga", 0.8333, 0.5, 0.1613], ["Ga", 0.0, 0.8333, 0.1613], ["Ga", 1.0, 0.3333, 0.1613], ["N", 0.0, 0.5, 0.1745], ["N", 0.1667, 0.8333, 0.1745], ["N", 0.0, 0.0, 0.1745], ["N", 0.1667, 0.3333, 0.1745], ["N", 0.3333, 0.6667, 0.1745], ["N", 0.3333, 0.1667, 0.1745], ["N", 0.5, 0.5, 0.1745], ["N", 0.6667, 0.8333, 0.1745], ["N", 0.5, 0.0, 0.1745], ["N", 0.6667, 0.3333, 0.1745], ["N", 0.8333, 0.6667, 0.1745], ["N", 0.8333, 0.1667, 0.1745], ["Ga", 0.0, 0.5, 0.2151], ["Ga", 0.1667, 0.8333, 0.2151], ["Ga", 0.0, 0.0, 0.2151], ["Ga", 0.1667, 0.3333, 0.2151], ["Ga", 0.3333, 0.6667, 0.2151], ["Ga", 0.3333, 0.1667, 0.2151], ["Ga", 0.5, 0.5, 0.2151], ["Ga", 0.6667, 0.8333, 0.2151], ["Ga", 0.5, 0.0, 0.2151], ["Ga", 0.6667, 0.3333, 0.2151], ["Ga", 0.8333, 0.6667, 0.2151], ["Ga", 0.8333, 0.1667, 0.2151], ["N", 0.1667, 0.6667, 0.2283], ["N", 0.3333, 1.0, 0.2283], ["N", 0.1667, 0.1667, 0.2283], ["N", 0.3333, 0.5, 0.2283], ["N", 0.5, 0.8333, 0.2283], ["N", 0.5, 0.3333, 0.2283], ["N", 0.6667, 0.6667, 0.2283], ["N", 0.8333, 1.0, 0.2283], ["N", 0.6667, 0.1667, 0.2283], ["N", 0.8333, 0.5, 0.2283], ["N", 0.0, 0.8333, 0.2283], ["N", 1.0, 0.3333, 0.2283], ["H", 0.3333, 1.0, 0.2494], ["H", 0.1667, 0.1667, 0.2494], ["H", 0.3333, 0.5, 0.2494], ["H", 0.5, 0.8333, 0.2494], ["H", 0.6667, 0.6667, 0.2494], ["H", 0.6667, 0.1667, 0.2494], ["H", 0.8333, 0.5, 0.2494], ["H", 0.0, 0.8333, 0.2494], ["H", 1.0, 0.3333, 0.2494], ["O", 0.5767, 0.3194, 0.7386], ["Ga", 0.3865, 0.3909, 0.8623], ["O", 0.2474, 0.2127, 0.8798], ["O", 0.6879, 0.3123, 0.9632], ["Ga", 0.0514, 0.1251, 0.8936], ["O", 0.6848, 0.8306, 0.9623], ["Ga", 0.7292, 0.2933, 0.7464], ["N", 0.6707, 0.6655, 0.6599], ["N", 0.7416, 0.157, 0.7675], ["Ga", 0.9917, 0.1544, 0.6367], ["Ga", 0.3284, 0.8103, 0.7574], ["Ga", 0.0788, 0.2008, 0.7001], ["O", 0.8376, 0.0395, 0.6616], ["O", 0.033, 0.4919, 0.7186], ["O", 0.9063, 0.3422, 0.6661], ["N", 0.6701, 0.3416, 0.623], ["Ga", 0.3951, 0.4977, 0.7018], ["O", 0.8579, 0.8318, 0.8147], ["O", 0.9937, 0.9918, 0.9634], ["Ga", 0.6726, 0.1461, 0.8404], ["N", 0.7563, 0.675, 0.9113], ["Ga", 0.5089, 0.853, 0.9438], ["O", 0.1583, 0.8456, 0.9612], ["Ga", 0.4788, 0.818, 0.7029], ["O", 0.5132, 0.3087, 0.6684], ["Ga", 0.386, 0.2967, 0.7955], ["Ga", 0.9972, 0.7351, 0.6404], ["Ga", 0.1491, 0.0142, 0.6691], ["O", 0.0064, 0.191, 0.7661], ["Ga", 0.7516, 0.4529, 0.8015], ["N", 0.5091, 0.0251, 0.8221], ["O", 0.5335, 0.0103, 0.966], ["Ga", 0.6039, 0.0073, 0.791], ["Ga", 0.7831, 0.1627, 0.6832], ["O", 0.9048, 0.1653, 0.7109], ["Ga", 0.5522, 0.4633, 0.7529], ["O", 0.5752, 0.5007, 0.8604], ["O", 0.5055, 0.4962, 0.961], ["O", 0.0018, 0.0668, 0.8556], ["O", 0.2827, 0.8841, 0.7868], ["O", 0.6451, 0.6495, 0.7651], ["Ga", 0.3354, 0.3329, 0.9518], ["Ga", 0.4881, 0.1603, 0.6433], ["N", 0.1625, 0.9449, 0.8281], ["O", 0.9704, 0.8618, 0.6593], ["O", 0.0051, 0.4983, 0.6168], ["O", 0.1311, 0.9055, 0.702], ["O", 0.8345, 0.6476, 0.6191], ["Ga", 0.9057, 0.2223, 0.7925], ["N", 0.9416, 0.609, 0.812], ["O", 0.213, 0.3663, 0.7196], ["Ga", 0.6196, 0.3468, 0.6995], ["Ga", 0.7356, 0.6523, 0.6946], ["Ga", 0.3185, 0.9003, 0.8288], ["O", 0.6463, 0.9161, 0.7206], ["Ga", 0.1288, 0.6461, 0.8824], ["Ga", 0.8253, 0.4744, 0.9451], ["O", 0.1566, 0.3105, 0.619], ["Ga", 0.3632, 0.6034, 0.902], ["Ga", 0.5936, 0.7744, 0.7484], ["Ga", 0.0108, 0.8908, 0.7284], ["O", 0.5754, 0.4016, 0.7914], ["Ga", 0.1595, 0.9509, 0.7877], ["N", 0.638, 0.8323, 0.6223], ["Ga", 0.6979, 0.6707, 0.8746], ["O", 0.1728, 0.6327, 0.7619], ["O", 0.778, 0.0588, 0.8148], ["N", 0.3216, 0.1634, 0.9587], ["O", 0.0304, 0.3743, 0.8108], ["Ga", 0.1833, 0.1065, 0.8463], ["O", 0.0373, 0.2865, 0.9043], ["O", 0.4969, 0.8395, 0.7715], ["O", 0.3088, 0.9991, 0.6631], ["O", 0.4866, 0.0155, 0.6182], ["O", 0.0874, 0.9788, 0.9104], ["O", 0.2449, 0.1346, 0.7784], ["O", 0.3237, 0.5072, 0.8715], ["Ga", 0.8036, 0.863, 0.6444], ["O", 0.6172, 0.0969, 0.6635], ["O", 0.0967, 0.0889, 0.7275], ["O", 0.8975, 0.7457, 0.8658], ["O", 0.8692, 0.0068, 0.9099], ["O", 0.828, 0.7855, 0.7197], ["O", 0.8564, 0.1941, 0.617], ["O", 0.0133, 0.5209, 0.9596], ["Ga", 0.4958, 0.654, 0.6426], ["O", 0.9571, 0.9931, 0.6171], ["Ga", 0.821, 0.0704, 0.743], ["O", 0.7749, 0.9157, 0.7648], ["O", 0.984, 0.4793, 0.8682], ["O", 0.7626, 0.3294, 0.8256], ["Ga", 0.8296, 0.9549, 0.8375], ["O", 0.3437, 0.8572, 0.7185], ["O", 0.3499, 0.1958, 0.6221], ["O", 0.0587, 0.7131, 0.9109], ["N", 0.7777, 0.1498, 0.8693], ["N", 0.0986, 0.6699, 0.6663], ["O", 0.8009, 0.614, 0.9622], ["O", 0.3608, 0.3876, 0.765], ["Ga", 0.1584, 0.006, 0.9459], ["Ga", 0.6509, 0.6563, 0.9416], ["Ga", 0.3027, 0.3204, 0.6419], ["O", 0.8354, 0.4662, 0.7657], ["O", 0.4601, 0.7953, 0.6656], ["Ga", 0.6557, 0.5022, 0.6381], ["O", 0.83, 0.1466, 0.9618], ["O", 0.6969, 0.8443, 0.8643], ["O", 0.3359, 0.7288, 0.9625], ["O", 0.3195, 0.2776, 0.8301], ["Ga", 0.8931, 0.3101, 0.8879], ["N", 0.6012, 0.994, 0.9178], ["Ga", 0.2364, 0.8391, 0.6862], ["Ga", 0.1024, 0.4141, 0.9335], ["O", 0.5605, 0.5063, 0.7128], ["O", 0.1497, 0.7903, 0.6169], ["N", 0.1433, 0.181, 0.6655], ["Ga", 0.6757, 0.1545, 0.9422], ["Ga", 0.9464, 0.7893, 0.9038], ["Ga", 0.1739, 0.6408, 0.6329], ["N", 0.0063, 0.8132, 0.7652], ["Ga", 0.9604, 0.5067, 0.6867], ["Ga", 0.8394, 0.342, 0.631], ["Ga", 0.9798, 0.7751, 0.8321], ["Ga", 0.8448, 0.9987, 0.9471], ["Ga", 0.7094, 0.9848, 0.8899], ["O", 0.5119, 0.6971, 0.9234], ["O", 0.7208, 0.2552, 0.7089], ["O", 0.7946, 0.5177, 0.6896], ["Ga", 0.827, 0.7921, 0.7766], ["O", 0.4938, 0.495, 0.6195], ["O", 0.2301, 0.7529, 0.8535], ["N", 0.1994, 0.5922, 0.9143], ["Ga", 0.0077, 0.6328, 0.7727], ["N", 0.4042, 0.6452, 0.7241], ["O", 0.3607, 0.4855, 0.6645], ["O", 0.3286, 0.6465, 0.619], ["Ga", 0.1653, 0.6991, 0.9422], ["Ga", 0.5782, 0.9477, 0.6405], ["Ga", 0.9625, 0.4633, 0.8305], ["O", 0.8181, 0.3442, 0.9196], ["Ga", 0.2016, 0.5372, 0.7312], ["Ga", 0.1817, 0.2315, 0.7542], ["N", 0.1858, 0.3576, 0.9591]]}, "definitions": "The barrier for holes is the channel's valence edge less the insulator's, and that for electrons is the insulator's conduction edge less the channel's. By our own rule, the glass's valence edge passes over one filled level for every 20 anions, which in oxides usually puts it 0.2 to 0.7 eV under the highest, and with nitrogen can put it further. Its conduction edge passes over up to as many empty levels that are spread over fewer than ten atoms.", "run_times": ["r²SCAN and HSE06 on the channel's crystal (4 atoms): 11 s on 16 vCPUs (Intel Xeon).", "melt, quench and vibrations of the glass with PET-MAD, 6 runs (130 atoms): 6,587 to 6,992 s each on 4 vCPUs (AMD EPYC).", "r²SCAN relaxation of the glass in the DFT code, 6 runs (130 atoms): 190 to 612 s each on 16 vCPUs (AMD EPYC, Intel Xeon).", "levels of the glass in the DFT code, once with HSE06 and twice with dielectric-dependent PBE0, 6 runs (130 atoms): 542 to 1,882 s each on 16 vCPUs (AMD EPYC, Intel Xeon).", "melt and quench of the insulator on the channel with PET-MAD, 10 runs (311 atoms): 1,259 to 1,841 s each on 16 vCPUs (AMD EPYC).", "r²SCAN relaxation of the stack in the DFT code, 10 runs (401 atoms): 357 to 1,162 s each on 16 vCPUs (Intel Xeon)."]}